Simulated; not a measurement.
{"formula": "Sc4In5Ga2", "space_group": "P2/m", "property": "magnetic ground state among collinear orders", "method": {"name": "r²SCAN", "program": "dft", "known_error": "On metals with no moment on V to Ni or in an f shell in our tests, it told rightly whether a magnet has a net moment or is an antiferromagnet in 4 of 7, gave moments to 7 of 18 that have no magnetic order, and made weak magnets' moments several times too large. Its competing phases and elements may have used any of our builds. Put on one zero, their energies agreed within 0.13 meV per atom in nine of ten, but about one magnetic run in fifty ended in another state."}, "notes": ["The moments are spins alone, and a site's is that within a sphere whose radius is about 0.4 of its atom's shortest bond.", "A label such as Sc2 counts that element's sites, in the structure's order."], "caution": "Some of these results are doubtful; see the notes after them.", "structure": {"cell": {"a": 7.574, "b": 3.282, "c": 9.49, "beta": 95.07}, "sites": [["Sc", "2m", 0.2507, 0, 0.5608], ["Sc", "2m", 0.3236, 0, 0.13], ["In", "1b", 0, 0.5, 0], ["In", "2n", 0.0507, 0.5, 0.3169], ["In", "2n", 0.327, 0.5, 0.8446], ["Ga", "2n", 0.431, 0.5, 0.3708]], "relaxed_in": "r²SCAN", "starting_structure": "a calculated one from the Alexandria database"}, "values": {"magnetic_order": "antiferromagnetic", "kind_of_order_is_decided_in_this_method": true, "net_moment_μB_per_formula_unit": 0.0, "site_moments_μB": {"Sc2": [0.19, -0.19]}, "list_of_orders": [{"order": "the ground state's order (spins opposed in none of the Sc2–Sc2 pairs at 3.79 Å, all at 5.30 Å and all at 7.30 Å)", "energy_meV_per_magnetic_atom": -5.7}, {"order": "spins opposed in all of the Sc2–Sc2 pairs at 3.79 Å, none at 5.30 Å and none at 7.30 Å", "energy_meV_per_magnetic_atom": -5.3}, {"order": "spins opposed in none of the Sc2–Sc2 pairs at 3.79 Å, all at 5.30 Å and none at 7.30 Å", "energy_meV_per_magnetic_atom": -5.2}, {"order": "spins opposed in all of the Sc2–Sc2 pairs at 3.79 Å, none at 5.30 Å and all at 7.30 Å", "energy_meV_per_magnetic_atom": -4.4}, {"order": "parallel spins", "energy_meV_per_magnetic_atom": 0}]}, "ground_state": {"method": "r²SCAN", "program": "dft", "energy_above_hull_meV_per_atom": 23}, "notes_on_the_results": {"notes": ["By their coarse meshes of k-points, the list's energies can be several meV off.", "Spins are parallel out to 5.02 Å, and opposed in all of the Sc2–Sc2 pairs at 5.29 Å and in all at 6.22 Å. The spins form alternating (101) layers, 5.7 Å apart. DFT often gives a metal weak moments that the real one lacks, so this one's may not be real.", "This is the lowest state found from 19 collinear starts. The list's distances and energies, per magnetic atom, are from rougher runs with fewer k-points, on the structure relaxed from parallel spins. With the two compared states relaxed and with the full k-points, this state lies 5.9 meV per magnetic atom below parallel spins. The list leaves out further states, from −3.2 up. The atoms that count as magnetic here are half of the Sc."]}}